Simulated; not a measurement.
{"compound": "Zr(C9H15N2Si)4", "formula": "C36H60N8Si4Zr", "g_per_mol": 808.5, "ligands_with_charges_guessed_from_their_bond_lengths": {"C9H15N2Si": "Cc1cc[n-]c(=N[Si](C)(C)C)c1, bound by 2 N"}, "crystal": "The start is a measured structure (at 191 K, Noor et al., 2006, Zeitschrift f\\\"ur Kristallographie - New Crystal Structures 221 415; COD 8102036). As it's used here, it's in P-1 and is made of molecules, with 4 C36H60N8Si4Zr in a primitive cell.", "method": "Plane-wave PAW DFT in VASP 6.6.1, at 520 eV, without spin–orbit coupling. rev-vdW-DF2 relaxed the crystal, with its cell and in its starting symmetry unless a mode at Γ proved clearly unstable, and the free molecule. r²SCAN-D4, r²SCAN+rVV10 and, in all but the dearest crystals, PBE0-D4 are single points on those structures. The compound is taken to stay this crystal and to evaporate whole: melting, other crystal forms, the loss of a ligand and decomposition weren't calculated, so a value doesn't show that it can be sublimed. Each molecule is in a cube that keeps it over 9 Å from its images, with a dipole correction. The crystal's k-mesh is 2×1×1 for its energies, in a primitive cell of 12.0×18.6×21.2 Å, and repeats over at least 10.5 Å for its relaxation. PBE0's exact exchange is cut off at 7 Å in both phases. No larger or smaller molecule was tried in the vapour. Its vibrations weren't calculated, so it has no vapour pressure, and the crystal's stability is untested.", "known_errors": ["In a check against measurements, rev-vdW-DF2 met our marks for enthalpies and temperatures, but missed our mark for changes between like compounds. They're mostly halides, carbonyls, cyclopentadienyls and β-diketonates, with no amide or alkoxide. Some vibrations, single points and gases' shapes were redone after its first scores.", "On 69 measured crystals the enthalpy's mean error was 13% in rev-vdW-DF2, 13% in r²SCAN-D4, 19% in r²SCAN+rVV10 and 11% in PBE0-D4, with biases of +8%, +3%, +17% and +3%. Part of that is the measurements', as two of one compound differ by 13% on average, in the 39 that have several. In rev-vdW-DF2 the change between 92 like pairs was off by 14 kJ/mol (81% of its mean size), with the right sign in 40 of the 53 changes of 10 kJ/mol or more.", "On 29, the kelvins at which a measured pressure is reached were off by 8%, 12%, 8% and 12%, in that order of methods, and the pressures by a mean 1.0, 1.6, 1.0 and 1.7 powers of ten. For the 16 metal-organics, hypothetical packings included, log10 of the calculated pressure over the measured one averaged +1.2, +1.9, +0.1 and +2.4, and 9 M(acac)3's entropies of sublimation were 12 to 20% too high, which r²SCAN+rVV10's high enthalpies offset.", "Hypothetical packings were off by 24% in 25 enthalpies and 15% in 6 temperatures, in rev-vdW-DF2. The worst temperature, ZrBr4's, was off by -44%.", "A second DFT program, our DFT code, repeated 44 early crystals' static energies on the same structures. It differed by a mean 1.5% in r²SCAN+rVV10, but was always lower in rev-vdW-DF2: by 4 to 7% for compounds with carbon, and by up to 18% for halides.", "In small crystals, 680 eV (six tested) or finer grids (five) moved the static energies by 0.6% at most. Another 3 Å on the least vacuum and the mesh's least repeat (eleven) moved them by up to 0.3%, or 2% in SbI3. A larger cell for the vibrations moved six crystals' entropies by up to 1.6%, and their lowest optical modes by up to 7%, but in 39 whose first cell had forces of over 0.04 eV/Å it moved the entropy by up to 6%, and in 17 of those a low mode by 10 to 58%. ", "For a random 30 early molecules of over 35 atoms, a longer search of the gas's shapes, from another seed, gained at most 0.6 kJ/mol (0.3% of the static energy). "], "spin": {"net_unpaired_electrons": "0", "about": "No other spin of the crystal's own molecule was calculated."}, "sublimation": [{"change": "Zr(C9H15N2Si)4, crystal → Zr(C9H15N2Si)4, gas", "static_energy_kJ_per_mol": {"rev-vdW-DF2": 182.4, "r²SCAN-D4": 161.8, "r²SCAN+rVV10": 187.6, "PBE0-D4": 158.7, "range": "28.9 kJ/mol, 17% of their mean size"}, "enthalpy_at_298_K_kJ_per_mol_guessed_as_2RT_less": {"rev-vdW-DF2": 177.4, "r²SCAN-D4": 156.9, "r²SCAN+rVV10": 182.7, "PBE0-D4": 153.8, "range": "28.9 kJ/mol, 17% of their mean size"}}], "parts_of_the_first_static_energy_kJ_per_mol": {"parting_the_rigid_molecules_in_rev-vdW-DF2": 200.2, "their_relaxing_in_the_gas_in_rev-vdW-DF2": -17.9, "the_D4_term_of_r²SCAN-D4": 128.8, "the_D4_term_of_PBE0-D4": 199.0}, "in_rev-vdW-DF2": {"mean_bonds_Å": {"measured": {"Zr–N": 2.291}, "relaxed_crystal": {"Zr–N": 2.303}, "gas": {"Zr–N": 2.303}}, "crystal": {"density_g_per_cm3": 1.261, "short_contacts_between_molecules_Å": {"C···H": 2.69, "H···H": 2.15, "Si···H": 3.4}, "space_group": "P-1", "hall_symbol": "-P 1", "cell_Å_and_degrees": [11.979, 18.628, 21.162, 68.967, 75.831, 89.301], "fractional_sites": "Zr 0.5745 0.2830 0.2805; Zr 0.9340 0.2153 0.7675; Si 0.8792 0.2717 0.1831; Si 0.6522 0.3318 0.4256; Si 0.3176 0.1513 0.4123; Si 0.4365 0.3593 0.1307; Si 0.6248 0.2355 0.8458; Si 0.0722 0.1732 0.9173; Si 0.8669 0.1096 0.6551; Si 0.2102 0.3425 0.6529; N 0.5534 0.1931 0.2311; N 0.6455 0.1724 0.3473; N 0.4404 0.3662 0.3075; N 0.6665 0.4057 0.2183; N 0.7290 0.2550 0.2059; N 0.6431 0.2807 0.3718; N 0.3981 0.2372 0.3534; N 0.5399 0.3593 0.1760; N 0.8805 0.3014 0.6737; N 0.9271 0.3289 0.7896; N 0.8357 0.1002 0.8472; N 0.0766 0.1297 0.7579; N 0.7450 0.2484 0.7757; N 0.9900 0.2231 0.8599; N 0.8600 0.1266 0.7317; N 0.1168 0.2586 0.7001; C 0.5140 0.0953 0.1890; C 0.7552 0.0657 0.3882; C 0.3083 0.4608 0.3171; C 0.7650 0.5322 0.1632; C 0.4807 0.1402 0.2291; C 0.6829 0.1046 0.3475; C 0.4164 0.4400 0.2913; C 0.7363 0.4616 0.2182; C 0.6290 0.1066 0.1472; C 0.7905 0.0995 0.4306; C 0.2206 0.4019 0.3615; C 0.7232 0.5447 0.1035; C 0.7046 0.1612 0.1491; C 0.7521 0.1705 0.4300; C 0.2451 0.3253 0.3762; C 0.6501 0.4874 0.1037; C 0.6661 0.0591 0.1025; C 0.8696 0.0606 0.4755; C 0.1023 0.4214 0.3915; C 0.7561 0.6191 0.0411; C 0.9558 0.1802 0.1935; C 0.9275 0.3429 0.0903; C 0.9257 0.3123 0.2430; C 0.8084 0.3587 0.4162; C 0.5786 0.2702 0.5195; C 0.5744 0.4218 0.4024; C 0.2700 0.1559 0.5027; C 0.1883 0.1361 0.3808; C 0.4053 0.0659 0.4208; C 0.3830 0.4583 0.0953; C 0.4967 0.3213 0.0589; C 0.3029 0.2979 0.1935; C 0.6675 0.2040 0.1934; C 0.6805 0.2085 0.3858; C 0.3573 0.3074 0.3479; C 0.6164 0.4180 0.1636; C 0.8512 0.3995 0.5710; C 0.8885 0.4455 0.8102; C 0.7504 0.9812 0.9389; C 0.2039 0.0335 0.7443; C 0.9212 0.3514 0.6079; C 0.8887 0.3991 0.7716; C 0.8005 0.0557 0.9154; C 0.0980 0.0556 0.7721; C 0.7314 0.3930 0.6030; C 0.9303 0.4170 0.8708; C 0.7383 0.9497 0.8888; C 0.2921 0.0915 0.6989; C 0.6887 0.3409 0.6711; C 0.9683 0.3430 0.8899; C 0.7722 0.9961 0.8184; C 0.2687 0.1684 0.6829; C 0.6532 0.4446 0.5646; C 0.9307 0.4658 0.9140; C 0.6921 0.8669 0.9128; C 0.4087 0.0715 0.6669; C 0.5314 0.3196 0.8310; C 0.5348 0.1442 0.8651; C 0.6780 0.2315 0.9237; C 0.2215 0.2242 0.8874; C 0.0907 0.0726 0.9185; C 0.0032 0.1660 0.0103; C 0.7151 0.0947 0.6489; C 0.9530 0.0245 0.6538; C 0.9453 0.1943 0.5763; C 0.2653 0.3532 0.5578; C 0.3366 0.3424 0.6917; C 0.1389 0.4317 0.6557; C 0.7656 0.2963 0.7087; C 0.9645 0.2976 0.8490; C 0.8209 0.0736 0.7967; C 0.1581 0.1876 0.7120; H 0.4526 0.0523 0.1893; H 0.7845 0.0106 0.3864; H 0.2930 0.5217 0.3043; H 0.8225 0.5758 0.1654; H 0.3923 0.1337 0.2617; H 0.6534 0.0812 0.3132; H 0.4875 0.4836 0.2571; H 0.7706 0.4484 0.2641; H 0.7936 0.1713 0.1170; H 0.7811 0.1978 0.4616; H 0.1772 0.2794 0.4093; H 0.6180 0.4952 0.0578; H 0.6406 0.9973 0.1336; H 0.7601 0.0661 0.0802; H 0.6236 0.0753 0.0591; H 0.9004 0.0088 0.4658; H 0.8254 0.0433 0.5316; H 0.9452 0.1002 0.4651; H 0.1076 0.4691 0.4102; H 0.0520 0.3711 0.4351; H 0.0532 0.4406 0.3513; H 0.8458 0.6409 0.0322; H 0.7005 0.6642 0.0496; H 0.7465 0.6120 0.9932; H 0.9254 0.1384 0.2478; H 0.9458 0.1512 0.1579; H 0.0493 0.1944 0.1838; H 0.9012 0.3206 0.0539; H 0.8864 0.3972 0.0861; H 0.0220 0.3565 0.0728; H 0.8932 0.2744 0.2985; H 0.8976 0.3703 0.2370; H 0.0211 0.3165 0.2307; H 0.8593 0.3082 0.4288; H 0.8164 0.3893 0.4510; H 0.8502 0.3969 0.3620; H 0.6091 0.2120 0.5356; H 0.4848 0.2636 0.5252; H 0.5923 0.2966 0.5563; H 0.4816 0.4070 0.4117; H 0.6069 0.4612 0.3476; H 0.5831 0.4534 0.4364; H 0.2287 0.2086 0.5038; H 0.3461 0.1534 0.5240; H 0.2084 0.1064 0.5389; H 0.1399 0.1878 0.3670; H 0.1281 0.0881 0.4209; H 0.2148 0.1212 0.3336; H 0.4427 0.0591 0.3705; H 0.3497 0.0130 0.4559; H 0.4762 0.0696 0.4445; H 0.3647 0.4836 0.1364; H 0.3007 0.4523 0.0822; H 0.4420 0.5004 0.0486; H 0.5741 0.3575 0.0212; H 0.4335 0.3190 0.0294; H 0.5231 0.2625 0.0814; H 0.2587 0.3262 0.2294; H 0.3201 0.2401 0.2258; H 0.2422 0.2911 0.1638; H 0.8878 0.4400 0.5175; H 0.8573 0.5029 0.7937; H 0.7224 0.9471 0.9949; H 0.2182 0.9724 0.7586; H 0.0133 0.3516 0.5843; H 0.8584 0.4186 0.7239; H 0.8146 0.0815 0.9521; H 0.0271 0.0126 0.8078; H 0.5965 0.3348 0.6965; H 0.9985 0.3192 0.9374; H 0.7637 0.9730 0.7790; H 0.3355 0.2136 0.6467; H 0.6892 0.4646 0.5075; H 0.6429 0.4963 0.5787; H 0.5663 0.4157 0.5782; H 0.9414 0.5276 0.8810; H 0.0000 0.4530 0.9412; H 0.8480 0.4551 0.9544; H 0.6039 0.8567 0.9477; H 0.7467 0.8283 0.9431; H 0.6893 0.8497 0.8686; H 0.4392 0.0234 0.7054; H 0.4731 0.1213 0.6459; H 0.4055 0.0532 0.6231; H 0.5848 0.3750 0.8098; H 0.4749 0.3151 0.8823; H 0.4750 0.3219 0.7964; H 0.5853 0.0933 0.8770; H 0.5021 0.1480 0.8196; H 0.4593 0.1341 0.9103; H 0.7101 0.2899 0.9166; H 0.7487 0.1938 0.9320; H 0.6067 0.2112 0.9720; H 0.2195 0.2867 0.8758; H 0.2705 0.2162 0.8392; H 0.2702 0.2007 0.9274; H 0.1612 0.0726 0.8740; H 0.0126 0.0436 0.9170; H 0.1137 0.0379 0.9672; H 0.0269 0.2167 0.0211; H 0.9082 0.1599 0.0215; H 0.0302 0.1148 0.0479; H 0.6664 0.1426 0.6573; H 0.6689 0.0405 0.6891; H 0.7114 0.0944 0.5974; H 0.9543 0.0119 0.6066; H 0.9216 0.9708 0.6994; H 0.0429 0.0389 0.6523; H 0.8914 0.2430 0.5628; H 0.9713 0.1762 0.5308; H 0.0246 0.2149 0.5845; H 0.2783 0.2972 0.5517; H 0.3487 0.3886 0.5335; H 0.2047 0.3820 0.5267; H 0.3909 0.2939 0.6930; H 0.3050 0.3408 0.7457; H 0.3920 0.3967 0.6610; H 0.0596 0.4394 0.6374; H 0.2013 0.4815 0.6211; H 0.1180 0.4337 0.7087"}, "gas": {"Zr(C9H15N2Si)4": {"search": "The learned potential OrbMol-v2 relaxed 32 shaken starts, with any groups turned, and no other isomer tried. DFT relaxed the shape that it has in the crystal's start, and the potential's lowest. They ended within 0.3 kJ/mol.", "ligand_atoms_at_bonding_distance": "Zr has 8 N", "dipole_D": 0.13, "structure_Å": "Zr -0.038 -0.004 0.016; Si 3.281 -1.180 1.269; Si -1.703 0.895 3.322; Si -3.370 -1.367 -1.228; Si 1.210 1.598 -3.123; N 0.580 -1.527 -1.596; N -0.399 -2.041 1.080; N -1.356 1.878 -0.356; N 1.280 1.700 0.828; N 2.015 -1.061 0.079; N -0.923 -0.100 2.107; N -2.134 -0.185 -0.845; N 1.181 1.359 -1.398; C 0.992 -3.080 -3.366; C -0.389 -4.198 2.094; C -2.400 3.939 -0.943; C 2.561 3.410 1.899; C 0.187 -2.170 -2.706; C -0.142 -3.353 1.027; C -1.347 3.214 -0.412; C 1.682 2.344 1.934; C 2.293 -3.324 -2.862; C -0.932 -3.651 3.277; C -3.520 3.236 -1.440; C 3.075 3.824 0.647; C 2.702 -2.666 -1.716; C -1.168 -2.284 3.338; C -3.511 1.848 -1.406; C 2.662 3.165 -0.498; C 3.212 -4.269 -3.585; C -1.232 -4.540 4.452; C -4.692 3.989 -2.007; C 4.072 4.947 0.579; C 4.171 -2.849 1.257; C 4.564 0.171 1.009; C 2.484 -1.039 2.967; C -0.744 0.857 4.952; C -3.474 0.307 3.602; C -1.826 2.690 2.795; C -4.893 -1.086 -0.149; C -3.849 -1.285 -3.056; C -2.803 -3.121 -0.884; C 1.574 3.384 -3.628; C 2.499 0.487 -3.924; C -0.512 1.222 -3.781; C 1.824 -1.760 -1.049; C -0.864 -1.457 2.223; C -2.388 1.154 -0.881; C 1.727 2.091 -0.416; H 0.634 -3.578 -4.268; H -0.177 -5.266 2.013; H -2.364 5.029 -0.964; H 2.864 3.904 2.824; H -0.814 -1.929 -3.074; H 0.268 -3.728 0.083; H -0.461 3.710 -0.004; H 1.281 1.972 2.881; H 3.705 -2.827 -1.321; H -1.558 -1.844 4.256; H -4.356 1.293 -1.815; H 3.059 3.457 -1.470; H 3.436 -3.894 -4.597; H 2.742 -5.258 -3.707; H 4.162 -4.400 -3.049; H -1.976 -5.306 4.181; H -1.621 -3.968 5.305; H -0.326 -5.076 4.778; H -5.142 4.643 -1.243; H -5.470 3.307 -2.379; H -4.374 4.638 -2.839; H 3.674 5.856 1.059; H 4.338 5.191 -0.459; H 4.996 4.679 1.117; H 3.462 -3.687 1.153; H 4.930 -2.939 0.465; H 4.691 -2.974 2.222; H 4.988 0.108 -0.008; H 4.134 1.176 1.131; H 5.394 0.065 1.727; H 1.936 -1.966 3.208; H 1.767 -0.208 3.033; H 3.254 -0.892 3.743; H -0.546 -0.161 5.320; H -1.305 1.395 5.734; H 0.233 1.358 4.848; H -3.553 -0.746 3.909; H -4.053 0.427 2.672; H -3.961 0.920 4.379; H -2.547 2.826 1.975; H -0.865 3.121 2.479; H -2.187 3.273 3.659; H -5.328 -0.081 -0.243; H -4.625 -1.235 0.910; H -5.679 -1.818 -0.400; H -4.130 -0.275 -3.390; H -4.703 -1.954 -3.254; H -3.017 -1.617 -3.699; H -1.845 -3.374 -1.360; H -3.568 -3.809 -1.284; H -2.710 -3.315 0.195; H 1.021 4.105 -3.003; H 1.241 3.526 -4.670; H 2.643 3.644 -3.591; H 3.495 0.682 -3.493; H 2.557 0.675 -5.009; H 2.273 -0.579 -3.775; H -1.208 2.033 -3.508; H -0.926 0.286 -3.381; H -0.496 1.148 -4.881"}}}, "run_times": ["r²SCAN single point on a molecule, to choose its spin, in VASP (109 atoms): 132 s on 32 vCPUs (Intel Xeon).", "rev-vdW-DF2 relaxation of a crystal and its cell in VASP, 3 runs (436 atoms): 5,026 to 11,125 s each on 32 vCPUs (AMD EPYC, Intel Xeon).", "single points on a crystal, up to r²SCAN+rVV10, in VASP (436 atoms): 3,818 s on 32 vCPUs (AMD EPYC).", "single points on a crystal, up to PBE0, in VASP (436 atoms): 20,495 s on 32 vCPUs (AMD EPYC).", "rev-vdW-DF2 single point on a molecule in its crystal's shape, in VASP, 2 runs (109 atoms): 311 to 317 s each on 32 vCPUs (AMD EPYC, Intel Xeon).", "a search of a molecule's shapes, with the learned potential OrbMol-v2 (109 atoms): 408 s on 8 vCPUs (Intel Xeon).", "rev-vdW-DF2 relaxation of a molecule in VASP, 2 runs (109 atoms): 4,115 to 4,727 s each on 32 vCPUs (AMD EPYC, Intel Xeon).", "single points on a molecule, up to r²SCAN+rVV10, in VASP (109 atoms): 902 s on 32 vCPUs (AMD EPYC).", "single points on a molecule, up to PBE0, in VASP (109 atoms): 835 s on 32 vCPUs (AMD EPYC)."]}